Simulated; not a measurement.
{"formula": "Sc3Ni4As4", "space_group": "Pm", "property": "plasma frequency and Fermi velocity", "method": {"name": "r²SCAN", "program": "The DFT code and BoltzTraP2 26.3.1", "known_error": "In our tests on 28 metals, its plasma frequencies missed the measured ones by 13% in the median and were mostly too high, most of all in the magnets Fe and FeSn, at 1.7 and 2.6 times the measured."}, "notes": ["BoltzTraP2 interpolated the bands from 865 irreducible k-points. The sums over the Fermi surface are at 300 K, without spin–orbit coupling. The plasma frequency is Drude's, unscreened. All electrons are taken to have one mean free path λ, which isn't calculated. Correlations that make electrons heavier are left out."], "caution": "The crystal's structure or ground state is in some doubt; see the notes after the results.", "structure": {"cell": {"a": 6.42, "b": 3.909, "c": 7.019, "beta": 92.24}, "sites": [["Sc", "1a", 0, 0, 0], ["Sc", "1a", 0.496, 0, 0.8614], ["Sc", "1b", 0.5135, 0.5, 0.4675], ["Ni", "1a", 0.3621, 0, 0.2356], ["Ni", "1a", 0.8592, 0, 0.612], ["Ni", "1b", 0.168, 0.5, 0.7334], ["Ni", "1b", 0.6761, 0.5, 0.1028], ["As", "1a", 0.2181, 0, 0.5464], ["As", "1a", 0.7398, 0, 0.2891], ["As", "1b", 0.2921, 0.5, 0.0656], ["As", "1b", 0.7886, 0.5, 0.7832]], "relaxed_in": "r²SCAN", "starting_structure": "a calculated one from the Open Quantum Materials Database"}, "values": {"plasma_frequency_eV": 2.61, "rms_fermi_velocity_1e5_m_per_s": 2.58, "resistivity_times_mean_free_path_1e-16_ohm_m2": 19.7, "lowest_plasma_frequency_eV": 1.98, "highest_plasma_frequency_eV": 3.39, "resistivity_times_mean_free_path_along_best_axis_1e-16_ohm_m2": 11.3, "resistivity_times_mean_free_path_along_worst_axis_1e-16_ohm_m2": 37.2}, "ground_state": {"method": "r²SCAN", "program": "dft", "energy_above_hull_meV_per_atom": 69, "magnetic_order": "none"}, "notes_on_the_results": {"notes": ["The plasma frequency is 3.39 eV along b, 2.23 at 3° from the normal to the bc plane and 1.98 at 3° from c, with a root mean square of 2.61. On their own k-mesh, these sums have 0.63 states per eV and atom at the Fermi level.", "The resistivity times λ is 11.3 × 10⁻¹⁶ Ω m² along b, 26.7 at 3° from the normal to the bc plane and 37.2 at 3° from c, with a harmonic mean of 19.7.", "The remaining notes are on the crystal's structure and ground state.", "Another structure of this formula, one from OQMD in space group Immm, lies 53 meV per atom below the crystal."]}, "run_times": {"this_property": ["r²SCAN single point with band energies, 5 runs (11 atoms, 240 k-points): from 16 s (bands at 124 k-points) to 33 s (bands at 325 k-points) on 16 vCPUs, summing to 2.0 min.", "BoltzTraP2, band interpolation and Boltzmann transport, 3 runs (11 atoms, 6 bands): from 3 s (124 irreducible k-points) to 5 s (865 irreducible k-points) on 4 vCPUs (Intel Xeon), summing to 11 s.", "Together these used 33 vCPU-minutes."]}}